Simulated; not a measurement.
{"formula": "NiRh2Pt9", "space_group": "P4/mmm", "property": "Bader charges", "method": {"name": "r²SCAN, with Bader's analysis of the density", "program": "our DFT code", "known_error": "In our tests on over 100 crystals, our DFT code's and VASP's mean charges of an element differed by 0.01 e in the median, and by about 0.3 e at most, in perchlorates, where our DFT code's match a calculation with all the electrons."}, "notes": ["Sites are numbered by element in the order of the structure's list, and are given only where an element's atoms differ by 0.05 e or more.", "A Bader charge is not an oxidation state: in a salt it's usually smaller, and in an alloy it also counts how the atoms share the space.", "Our own script averages the atoms' charges, and gives any maximum of the density on a bond between two like atoms of a non-metal or metalloid to those atoms.", "Electrons between the atoms, as in an electride, count as an atom's unless the density has a maximum there.", "The values leave out spin–orbit coupling.", "The remaining notes are on the crystal's structure and ground state.", "The magnetic orders were compared without spin–orbit coupling, which is strong on Rh, and can change which is lowest.", "r²SCAN can give a metal moments that are too large, or that the real one lacks, and can choose the wrong order."], "structure": {"cell": {"a": 3.889, "c": 11.72}, "sites": [["Ni", "1a", 0, 0, 0], ["Rh", "2g", 0, 0, 0.3308], ["Pt", "1c", 0.5, 0.5, 0], ["Pt", "2e", 0, 0.5, 0.5], ["Pt", "2h", 0.5, 0.5, 0.3312], ["Pt", "4i", 0, 0.5, 0.1626]], "relaxed_in": "r²SCAN", "starting_structure": "a calculated one from the Alexandria database"}, "values": {"mean_charges_e": {"Ni": 0.55, "Rh": 0.3, "Pt": -0.13}, "charges_of_unlike_sites_e": {"Pt1": -0.17, "Pt2": -0.1, "Pt3": -0.11, "Pt4": -0.14}, "mean_basin_volumes_Å3": {"Ni": 10.0, "Rh": 13.3, "Pt": 15.6}}, "ground_state": {"method": "r²SCAN", "program": "our DFT code", "energy_above_hull_meV_per_atom": 11, "magnetic_order": "ferromagnetic"}, "run_times": {"this_property": ["Our DFT code, r²SCAN single point with Bader charges (12 atoms, 486 k-points, spin-polarised): 57 s on 16 vCPUs (AMD EPYC)."]}}